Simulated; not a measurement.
{"formula": "Ca4AuSn3", "space_group": "P4/mmm", "property": "surface energy and work function", "of": {"face": "(0 0 1)", "terminations": ["half a plane of Ca, with Sn at 2.22 Å, Ca at 4.40 Å and Au at 6.24 Å beneath it as cut", "half a plane of Ca, with Sn at 2.26 Å and Ca at 4.52 Å beneath it as cut"]}, "method": {"name": "r²SCAN on a slab", "program": "dft", "known_error": "In our r²SCAN tests, work functions were 0.2 eV too low on average and up to 0.7 (37 faces of 16 crystals), and five elements' mean surface energies within 21% of measurement; compounds' are untested."}, "notes": ["The surface stress is rough: in our test on one face of a metal, it went from 0.8 to 1.9 N/m with the mesh and the thickness.", "The cut leaves half of one plane on each side, and a face that ends in a whole plane can have very different values.", "The cut breaks 31.7 Ca–Sn (3.35 to 3.38 Å) and 7.9 Ca–Ca (3.55 Å) bonds per nm², for the two new faces together.", "The slab's two sides differ, so its energy and stress are their means, and any pair of numbers is in the order of the terminations.", "The slab is bare and stoichiometric. A learned potential (PET-OMat) chose its cut and starting positions, from which r²SCAN relaxed it, with its middle held. A reconstruction may have been missed, and no other thickness was tried.", "The values leave out spin–orbit coupling."], "values": {"mean_surface_energy_J_per_m2": 0.94, "work_function_eV": [2.42, 2.3], "mean_tensile_surface_stress_averaged_over_directions_N_per_m": -0.4, "outer_atoms_move_out_from_slab_middle_A": [{"Ca": -0.53}, {"Ca": -0.69}]}, "structure": {"cell": {"a": 3.552, "c": 16.997}, "sites": [["Ca", "2g", 0, 0, 0.108], ["Ca", "2g", 0, 0, 0.3671], ["Au", "1c", 0.5, 0.5, 0], ["Sn", "1d", 0.5, 0.5, 0.5], ["Sn", "2h", 0.5, 0.5, 0.2367]], "relaxed_in": "r²SCAN", "starting_structure": "a calculated one from the Alexandria database", "slab": {"atoms": 16, "thickness_A": 17.0, "surface_cell": {"a": 3.55, "b": 7.1, "gamma": 90.0}}}, "ground_state": {"method": "r²SCAN", "program": "dft", "energy_above_hull_meV_per_atom": 51, "magnetic_order": "none"}, "notes_on_the_results": {"notes": ["Another cut of this face gives 1.02 J/m², as the mean of its two sides."]}, "run_times": {"this_property": ["The learned potential PET-OMat, first guess at the structure, which DFT may not use (8 atoms): 11 s on 4 vCPUs (AMD EPYC).", "The learned potential PET-OMat, screening and relaxations of candidate slabs, 3 runs (at most 112 atoms): from 26 s (1 face) to 5.5 min (15 faces) on 16 vCPUs (AMD EPYC), summing to 6.5 min.", "r²SCAN relaxation in a fixed cell, 6 runs (cell with vacuum): from 31 s (16 atoms, 64 k-points, 4 steps) to 1.7 min (24 atoms, 33 k-points, 6 steps) on 16 vCPUs (Intel Xeon), summing to 7.2 min.", "r²SCAN single point, 10 runs: from 24 s (8 atoms, 1,216 k-points) to 2.6 min (24 atoms, 64 k-points, cell with vacuum) on 16 vCPUs (Intel Xeon), summing to 12 min.", "Together these used 6.9 vCPU-hours.", "These runs were for 6 cuts of its faces together."]}}